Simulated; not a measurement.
{"fragment": "cod", "formula": "C8H12", "abbreviations": {"cod": "1,5-cyclooctadiene, C8H12"}, "face": "Rh(111)", "about": "Part of a network of reactions for the thermal atomic layer deposition of Rh on itself. The slab was cut from the crystal at rev-vdW-DF2's lattice (a = 3.811 Å), and is 6.6 Å thick, with its lowest 50% of atoms held. In rev-vdW-DF2's tests of this slab with Cl, CO and an adatom, a finer k-mesh than the energies' moved an energy of adsorption by up to 0.01 eV (0.6%), a wider cell (where the site was the same) by 0.04 eV (2.1%), and more held layers by 0.06 eV (3.0%), where the percentages are of those energies' mean size. The clean slab has no moment in rev-vdW-DF2, but r²SCAN+rVV10 has a magnetic state that is 3 meV an atom lower, which isn't used.", "method": "Plane-wave PAW DFT. rev-vdW-DF2 made the structures and vibrations, from starts that learned potentials proposed, and r²SCAN+rVV10, optB88-vdW and RPBE are single points on those structures. optB88-vdW is close kin to rev-vdW-DF2, so their agreement shows little, and RPBE has no dispersion, so it binds large fragments too weakly. A star marks what is adsorbed. Each fragment is alone in its cell on a clean face, where a film that grows is crowded and rough. Energies are electronic, with no zero-point energy unless they say so. The slab is Rh64, with its lowest 32 atoms held, in a cell of 1.01 nm² by 25 Å, with a dipole correction. Its k-mesh is 2×2 shifted for structures and 3×3 shifted for energies, which are extrapolated from a Gaussian smearing of 0.2 eV. Each energy had a search for lower electronic states. rev-vdW-DF2's also tested for a magnet, and the other methods have spin only where it found one. Free molecules and solids were relaxed in rev-vdW-DF2 too, in cells and meshes of their own, and each method has one cutoff for them and the slab. Atoms count as bonded within 1.22 times the sum of their covalent radii plus 0.1 Å, and hollows of different stacking aren't told apart. Wavenumbers are with the slab held still, so by the reduced mass the stretch of a bond to one of its atoms is too low, by up to about half where that atom is much the lighter.", "search": "The learned potential PET-MAD relaxed 112 starts, which were made by docking it at random sites. It then tried 96 changes to the lowest. Another learned potential relaxed 144 more starts. DFT relaxed 5 of the proposed structures.", "known_errors": ["Against 9 binding energies of H, O and small molecules on Ru, Rh and Ir, derived from measurements, the mean absolute error was 0.33 eV (29% of the mean size) in rev-vdW-DF2, 0.49 (43%) in r²SCAN+rVV10, 0.33 (29%) in optB88-vdW and 0.29 (25%) in RPBE. In rev-vdW-DF2, all of them were too strong. RPBE's error is mostly that of NH₃ and two alkanes, which it binds too weakly or not at all. In rev-vdW-DF2, 7 differences between them of over 0.2 eV (0.61 on average) were 25% off, and 100% had the right sign. So rev-vdW-DF2 missed our pass mark (0.2 eV and 25%, with differences under 50% off and 85% right in sign). Trends between faces are barely tested. No measured case had a halogen, a precursor or a large ligand, or was on Mo or a compound.", "A random 75 early fragments were searched again, about three times as hard and from another seed. In rev-vdW-DF2 that found a state over 0.1 eV lower (3% of a mean formation energy) in 6 of them, by at most 0.8 eV. The larger ones among them had had about 50 to 65 starts on PET-MAD, where later ones have 112."], "first_starts_that_became_something_else_on_PET-MAD": {"cyclo[CCH2CH2CHCHCH2CH2CH]* + H*": 24}, "adsorption_energy_eV": {"reaction": "cod(g) → cod*", "rev-vdW-DF2": -2.06, "r²SCAN+rVV10": -2.57, "optB88-vdW": -1.95, "RPBE": 0.06, "range": "2.63 eV, 158% of their mean size (0.62 eV without RPBE)", "signs": "differ, but only by RPBE's"}, "formation_energy_eV": {"reaction": "8 CH4(g) → cod* + 10 H2(g)", "rev-vdW-DF2": 6.13, "r²SCAN+rVV10": 6.64, "optB88-vdW": 6.17, "RPBE": 9.35, "range": "3.22 eV, 46% of their mean size (0.51 eV without RPBE)", "signs": "agree"}, "desorption": {"about": "Whole, by detailed balance with an ideal gas, assuming that every collision sticks with no barrier, on 15 sites a nm². It may react sooner. The adsorbate's atoms vibrate harmonically on a rigid slab, with imaginary modes and those under 50 cm⁻¹ raised to that, which understates the entropy of what is loosely bound.", "°C": [200, 300, 400], "rev-vdW-DF2_zero_point_change_on_adsorbing_eV": -0.07, "free_energy_of_adsorption_at_10_Pa_eV": {"rev-vdW-DF2": [-0.69, -0.39, -0.1], "r²SCAN+rVV10": [-1.21, -0.91, -0.61], "optB88-vdW": [-0.58, -0.28, 0.01]}, "log10_rate_constant_per_s": {"rev-vdW-DF2": [-3.5, 0.4, 3.1], "r²SCAN+rVV10": [-9.0, -4.1, -0.8], "optB88-vdW": [-2.3, 1.3, 3.9], "range": [6.7, 5.4, 4.7]}, "unbound_at_this_structure_or_too_weakly_bound_for_a_rate_in": ["RPBE"]}, "in_rev-vdW-DF2": {"bonded": "C to 1 Rh (×4); H to 1 Rh", "bonds_to_the_slab_Å": {"C1–Rh(s)": [2.17], "C3–Rh(s)": [2.17], "H6–Rh(s)": [2.01], "C11–Rh(s)": [2.17], "C13–Rh(s)": [2.17]}, "own_bonds_Å": {"C1–C3": 1.42, "C3–C5": 1.51, "C5–C8": 1.53, "C8–C11": 1.52, "C11–C13": 1.42, "C13–C15": 1.51, "C1–C18": 1.52, "C15–C18": 1.53}, "bader_charge_e": -0.07, "bader_charges_e": {"C1": -0.08, "C3": -0.1, "C5": 0.03, "C8": 0.06, "C11": -0.08, "C13": -0.1, "C15": 0.03, "C18": 0.06}, "work_function_eV": {"clean": 5.43, "with_it": 4.0}, "d_band_centre_of_the_bonded_atoms_when_clean_eV": -1.77, "largest_move_of_a_slab_atom_Å": 0.27, "wavenumbers_cm-1": "67 87 93 172 188 226 245 275 331 334 375 408 470 529 628 654 695 751 793 814 818 829 842 950 955 984 988 1014 1050 1126 1138 1149 1193 1198 1218 1243 1280 1288 1314 1332 1344 1355 1390 1412 1418 1434 1441 1446 2505 2539 2771 2812 2875 2877 2913 2925 2952 2955 2970 2971", "poses_and_their_eV_above_it_on_the_structures_mesh": [["C to 1 Rh (×4); H to 1 Rh", 0.0], ["C to 1 Rh (×4)", 0.08], ["C to 1 Rh (×4)", 0.14], ["C to 2 Rh (×2); H to 1 Rh (×2); C to 1 Rh (×2)", 0.29], ["C to 1 Rh; C to 2 Rh (×3); H to 1 Rh (×3)", 0.43]], "structure_Å": "C1 0.00 0.00 2.35; H2 -0.77 -0.79 2.38; C3 1.32 -0.49 2.15; H4 1.37 -1.60 2.10; C5 2.62 0.05 2.70; H6 3.46 -0.13 1.96; H7 2.92 -0.63 3.52; C8 2.76 1.48 3.22; H9 3.83 1.60 3.47; H10 2.22 1.57 4.19; C11 2.37 2.67 2.36; H12 3.14 3.46 2.39; C13 1.05 3.17 2.18; H14 0.99 4.27 2.14; C15 -0.24 2.61 2.73; H16 -0.54 3.28 3.56; H17 -1.08 2.79 2.00; C18 -0.37 1.17 3.24; H19 -1.44 1.05 3.50; H20 0.18 1.07 4.19; Rh(s) 0.51 0.16 0.25; Rh(s) 3.24 0.20 0.00; Rh(s) 1.85 2.54 0.27"}, "run_times": ["a search for a fragment's poses with the learned potential PET-MAD (84 atoms): 543 s on 16 vCPUs (AMD EPYC).", "relaxations with a learned potential, and not DFT (84 atoms): 20 s on one shared H100.", "rev-vdW-DF2 relaxation of a slab, 6 runs (64 to 84 atoms): 27 to 248 s each on 16 vCPUs (AMD EPYC).", "rev-vdW-DF2 single point on a slab, with a search for lower electronic states, 3 runs (64 to 84 atoms): 18 to 417 s each on 16 vCPUs (AMD EPYC).", "r²SCAN+rVV10 single point on a slab, with a search for lower electronic states, 2 runs (64 to 84 atoms): 101 to 217 s each on 16 vCPUs (AMD EPYC).", "optB88-vdW single point on a slab, with a search for lower electronic states, 2 runs (64 to 84 atoms): 40 to 99 s each on 16 vCPUs (AMD EPYC).", "RPBE single point on a slab, with a search for lower electronic states, 2 runs (64 to 84 atoms): 29 to 57 s each on 16 vCPUs (AMD EPYC).", "rev-vdW-DF2 force constants of an adsorbate by finite differences in the DFT code, 4 runs (84 atoms): 391 to 684 s each on 16 vCPUs (AMD EPYC)."]}